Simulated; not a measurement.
{"material": "amorphous SiO₂/largely crystalline HfO₂ with an oxide layer of Ra, at 3.6×10¹⁴ cations/cm²", "family": "thinner and thicker dipole layers between amorphous silica and largely crystalline hafnia", "design": {"dopant": "Ra", "codopant": null, "share": 50, "cations": 4}, "added_cations_1e14_per_cm2": {"Ra": 3.63}, "method": "Learned potentials made this structure. NEP89 quenched the two films, and PET-MAD relaxed them, and then, with every mass set to 25 u, melted the middle of the stack at 5000 K, held it at 3200 K for 4.5 ps, cooled it to 1400 K in 9 ps and then to 100 K, and relaxed it. r²SCAN at 500 eV (PAW, Γ point, dipole correction) then relaxed it for up to 12 steps, towards 0.12 eV/Å. Atoms tagged 0 stayed where the potentials put them, and those tagged 2 moved as one body. The undoped stacks' and crystalline oxides' values were calculated beforehand in the DFT code, with the same PAW files. A threshold shift is the vacuum step of a blank, which is the same stack with a layer of HfO₂, less this stack's. The blank's layer has as many cations as this one. What HSE06 adds to the blank is taken from a blank with eight. No cell was tested for whether bonds still join the silica to the hafnia.", "check_against_measurements": "At this dose the method failed its check. With La, Al and Y, mean shifts from the blank were 0.165 V off, where predicting no shift gives 0.166, though the three came out in the measured order. From the stack with no layer, which wasn't the check's zero, they were 0.05 V off. The measured values were interpolated or scaled from other doses, and the other elements and quantities are unchecked at this one. No measured shift was compared for Ra.", "limits": "There is no silicon channel, gate metal or fixed charge, and the layer was put at the interface by hand. The potentials have no explicit long-range electrostatics. PET-MAD's energies favour large dipoles more than r²SCAN's do, so it probably exaggerates differences between layers. The slab's free faces can set its gap. The melt's height is fixed by an assumed volume for each oxide, which the added thickness mostly repeats.", "note": "This is one small glass. Its step scatters from glass to glass by 0.6 to 1.2 V, depending on the layer, so only the mean of many is a prediction. A state's shares are as the DFT code divides it among the atoms, and another division would give other shares.", "zero_of_the_shifts": "The blank only adds HfO₂ to HfO₂, which should shift nothing, yet its vacuum step lies 0.21 ± 0.05 V from that of the stack with no layer, for an unknown cause. So the zero of these shifts is unsure by about that much, and those from the blank were mostly more negative than the measured ones.", "threshold_shift_of_all_cells_V": {"mean": -0.875, "standard_error": 0.082, "cells": 128, "mean_from_the_stack_with_no_layer": -0.662}, "r2SCAN": {"vacuum_step_hafnia_less_silica_eV": -0.405, "slab_gap_eV": 4.088, "highest_filled_state_shares": {"O": 0.95, "Si": 0.0, "Hf": 0.05, "Ra": 0.0}, "lowest_empty_state_shares": {"O": 0.65, "Si": 0.07, "Hf": 0.14, "Ra": 0.14}, "threshold_shift_V": -0.512, "largest_force_left_eV_per_angstrom": 0.083, "dopants": {"Ra": {"effective_coordination_number": 5.95, "oxygen_bond_angstrom": 2.81, "share_of_its_oxygens_on_Si": 0.26, "share_of_its_oxygens_on_Hf": 0.78}}, "Si_O_Si_bridges": 46, "oxygens_on_one_Si": 4, "O_O_bonds": 0}, "structure_from_the_learned_potentials": {"cell_angstrom": [10.5, 10.5, 28.0], "elements": "O Si O O O O O O Si Si O O O Si O O O Si O O Si O O O Si Si O Si Si Si Si O O O O O O Si Si O Si O Si O O O O O Si Si O O O Si O O O Si O O Si O Si O O Si Si O O O O O Hf O O O Hf O O O O O O O O O Hf O Hf O O O O O O O Hf O O O O O Hf O Hf O O O Hf O Hf Hf Hf O O O Hf O Hf Hf O O O Hf Hf O Hf O Hf O O Hf O O O Hf O Hf Hf Hf O Hf O O Ra Ra O O Ra O O Ra", "tags": "11000011000111110101000110110001100010001001010111000100100101010110100021211122221122221212212211122111121222221212111121122122212211111212211111111111", "positions_angstrom": [[0.439, 4.123, 11.841], [0.74, 1.17, 9.102], [7.84, 9.416, 5.547], [8.157, 5.403, 7.336], [1.144, 0.239, 5.794], [3.814, 4.537, 5.534], [6.876, 8.829, 10.363], [6.473, 0.838, 9.691], [5.002, 1.686, 6.069], [2.759, 5.348, 6.497], [5.724, 2.92, 5.324], [6.076, 9.466, 12.852], [4.418, 9.485, 9.799], [3.429, 8.742, 10.843], [6.425, 6.822, 12.125], [4.594, 4.829, 11.956], [7.448, 3.324, 8.845], [9.833, 5.137, 11.234], [1.737, 1.59, 7.916], [1.984, 8.096, 10.421], [8.158, 5.497, 5.709], [0.932, 2.723, 5.596], [3.029, 6.828, 5.916], [9.392, 4.973, 9.686], [0.482, 8.058, 11.071], [9.995, 9.21, 8.599], [9.854, 8.529, 10.028], [1.221, 2.814, 11.394], [6.322, 9.556, 6.113], [4.019, 7.942, 6.531], [8.679, 4.283, 8.387], [5.454, 5.838, 9.814], [0.059, 6.586, 11.532], [1.177, 5.092, 6.396], [6.14, 9.698, 7.731], [0.122, 8.522, 5.551], [8.528, 4.978, 12.162], [4.744, 5.787, 8.393], [5.435, 4.437, 5.778], [9.903, 0.354, 8.649], [5.134, 6.221, 11.337], [5.652, 0.36, 5.453], [0.051, 3.935, 6.174], [2.763, 3.132, 11.086], [9.838, 3.474, 7.568], [5.154, 3.023, 10.067], [8.956, 8.503, 7.587], [1.535, 0.204, 10.162], [1.524, 10.499, 11.77], [6.164, 2.298, 9.009], [4.578, 7.365, 7.968], [5.369, 8.294, 5.699], [9.338, 4.465, 5.22], [6.933, 8.485, 11.984], [8.583, 6.984, 5.309], [2.973, 9.179, 6.44], [3.035, 9.878, 12.016], [1.333, 9.26, 6.398], [5.412, 1.902, 7.615], [4.69, 2.387, 12.754], [9.041, 8.372, 5.965], [4.096, 7.432, 11.518], [1.845, 1.586, 6.296], [8.342, 8.156, 12.765], [5.596, 4.886, 7.34], [4.347, 3.228, 11.455], [5.99, 9.811, 9.362], [3.397, 1.702, 5.887], [0.523, 9.278, 12.209], [3.217, 5.222, 8.08], [0.969, 8.95, 7.954], [6.674, 5.241, 5.079], [6.495, 7.744, 22.494], [9.594, 4.611, 16.969], [10.451, 6.005, 22.868], [3.567, 8.187, 17.15], [0.64, 5.003, 15.513], [9.413, 2.51, 19.046], [2.393, 9.501, 22.915], [5.198, 9.493, 22.864], [2.712, 4.246, 21.091], [10.492, 4.257, 20.904], [2.369, 5.9, 15.736], [0.534, 8.148, 16.761], [2.394, 5.996, 22.909], [7.968, 0.747, 21.103], [6.494, 0.744, 22.491], [7.64, 9.498, 22.921], [3.026, 6.309, 17.644], [10.498, 0.748, 20.908], [9.522, 2.232, 15.368], [10.444, 2.508, 22.858], [2.718, 0.746, 21.1], [0.393, 2.424, 10.05], [5.248, 7.738, 20.906], [7.97, 7.751, 21.11], [2.029, 9.423, 16.958], [0.016, 0.85, 17.169], [1.55, 2.648, 19.249], [5.241, 4.243, 20.898], [2.388, 2.5, 22.91], [1.258, 6.022, 18.466], [3.034, 2.608, 17.788], [9.161, 9.425, 19.284], [1.05, 1.925, 15.486], [0.0, 7.762, 20.915], [4.029, 5.904, 19.32], [7.964, 4.252, 21.098], [3.832, 5.995, 21.381], [7.635, 2.498, 22.909], [9.082, 6.001, 21.394], [1.244, 4.25, 22.488], [8.206, 6.28, 13.578], [5.247, 0.74, 20.903], [1.274, 9.283, 18.902], [5.197, 5.989, 22.86], [10.206, 7.812, 18.649], [1.271, 3.588, 14.349], [0.15, 4.26, 18.78], [8.541, 2.168, 17.133], [5.193, 2.496, 22.857], [1.656, 10.466, 15.191], [8.532, 7.642, 17.255], [1.25, 7.751, 22.498], [1.244, 0.75, 22.492], [6.382, 6.161, 18.24], [3.833, 9.497, 21.386], [7.64, 5.994, 22.919], [9.078, 2.501, 21.384], [9.872, 6.226, 14.547], [10.45, 9.509, 22.879], [3.828, 2.497, 21.38], [2.636, 0.632, 17.953], [4.068, 4.468, 17.302], [7.564, 0.54, 16.887], [7.887, 5.752, 17.06], [1.253, 3.507, 16.98], [6.49, 4.245, 22.486], [0.726, 0.776, 19.008], [9.086, 9.501, 21.398], [2.718, 7.749, 21.103], [5.485, 4.425, 18.811], [7.094, 5.816, 15.166], [9.292, 5.927, 19.231], [4.47, 0.287, 14.224], [6.539, 8.968, 18.522], [7.07, 3.673, 17.557], [1.203, 1.463, 12.418], [9.255, 9.53, 15.239], [4.418, 2.661, 19.192], [3.213, 2.198, 15.791], [4.379, 4.415, 14.703]]}, "structure_after_r2SCAN": {"cell_angstrom": [10.5, 10.5, 28.0], "elements": "O Si O O O O O O Si Si O O O Si O O O Si O O Si O O O Si Si O Si Si Si Si O O O O O O Si Si O Si O Si O O O O O Si Si O O O Si O O O Si O O Si O Si O O Si Si O O O O O Hf O O O Hf O O O O O O O O O Hf O Hf O O O O O O O Hf O O O O O Hf O Hf O O O Hf O Hf Hf Hf O O O Hf O Hf Hf O O O Hf Hf O Hf O Hf O O Hf O O O Hf O Hf Hf Hf O Hf O O Ra Ra O O Ra O O Ra", "tags": "11000011000111110101000110110001100010001001010111000100100101010110100021211122221122221212212211122111121222221212111121122122212211111212211111111111", "positions_angstrom": [[0.447, 4.17, 11.786], [0.736, 1.18, 9.109], [7.84, 9.416, 5.547], [8.157, 5.403, 7.336], [1.144, 0.239, 5.794], [3.814, 4.537, 5.534], [6.906, 8.858, 10.303], [6.478, 0.87, 9.682], [5.002, 1.686, 6.069], [2.759, 5.348, 6.497], [5.724, 2.92, 5.324], [5.933, 9.497, 12.704], [4.415, 9.544, 9.777], [3.46, 8.811, 10.869], [6.494, 6.875, 12.07], [4.586, 4.916, 11.882], [7.448, 3.324, 8.845], [9.824, 5.181, 11.234], [1.737, 1.59, 7.916], [2.009, 8.145, 10.456], [8.158, 5.497, 5.709], [0.932, 2.723, 5.596], [3.029, 6.828, 5.916], [9.365, 4.997, 9.683], [0.507, 8.12, 11.097], [9.995, 9.21, 8.599], [9.879, 8.559, 10.035], [1.242, 2.872, 11.348], [6.322, 9.556, 6.113], [4.019, 7.942, 6.531], [8.679, 4.283, 8.387], [5.524, 5.877, 9.77], [0.033, 6.649, 11.532], [1.177, 5.092, 6.396], [6.14, 9.698, 7.731], [0.122, 8.522, 5.551], [8.564, 5.056, 12.216], [4.744, 5.787, 8.393], [5.435, 4.437, 5.778], [9.903, 0.354, 8.649], [5.198, 6.282, 11.291], [5.652, 0.36, 5.453], [0.051, 3.935, 6.174], [2.775, 3.194, 11.021], [9.838, 3.474, 7.568], [5.132, 3.091, 10.0], [8.956, 8.503, 7.587], [1.543, 0.232, 10.161], [1.568, 10.562, 11.779], [6.153, 2.32, 9.009], [4.578, 7.365, 7.968], [5.369, 8.294, 5.699], [9.338, 4.465, 5.22], [6.911, 8.554, 11.943], [8.583, 6.984, 5.309], [2.973, 9.179, 6.44], [3.067, 9.945, 12.027], [1.333, 9.26, 6.398], [5.412, 1.902, 7.615], [4.77, 2.494, 12.682], [9.041, 8.372, 5.965], [4.154, 7.484, 11.455], [1.845, 1.586, 6.296], [8.331, 8.367, 12.739], [5.596, 4.886, 7.34], [4.354, 3.316, 11.409], [5.99, 9.843, 9.362], [3.397, 1.702, 5.887], [0.546, 9.352, 12.22], [3.217, 5.222, 8.08], [0.969, 8.95, 7.954], [6.674, 5.241, 5.079], [6.783, 8.142, 22.41], [9.848, 4.982, 16.884], [10.739, 6.403, 22.783], [3.832, 8.596, 17.053], [0.92, 5.366, 15.436], [9.673, 2.877, 18.968], [2.681, 9.899, 22.831], [5.486, 9.891, 22.78], [2.999, 4.644, 21.007], [10.78, 4.655, 20.82], [2.658, 6.251, 15.623], [0.817, 8.5, 16.682], [2.681, 6.393, 22.824], [8.255, 1.145, 21.019], [6.781, 1.142, 22.407], [7.927, 9.896, 22.836], [3.305, 6.689, 17.528], [10.786, 1.146, 20.823], [9.753, 2.61, 15.244], [10.731, 2.906, 22.774], [3.005, 1.144, 21.015], [0.395, 2.457, 10.015], [5.536, 8.136, 20.822], [8.258, 8.149, 21.026], [2.268, 9.8, 16.891], [0.191, 1.247, 17.076], [1.798, 3.055, 19.168], [5.529, 4.641, 20.814], [2.675, 2.898, 22.825], [1.536, 6.366, 18.329], [3.281, 3.005, 17.712], [9.447, 9.836, 19.203], [1.273, 2.28, 15.414], [0.288, 8.16, 20.831], [4.274, 6.291, 19.23], [8.252, 4.65, 21.014], [4.119, 6.393, 21.297], [7.922, 2.895, 22.825], [9.37, 6.399, 21.31], [1.532, 4.648, 22.403], [8.409, 6.498, 13.55], [5.534, 1.138, 20.819], [1.509, 9.681, 18.806], [5.484, 6.387, 22.775], [10.456, 8.201, 18.547], [1.515, 3.938, 14.265], [0.404, 4.636, 18.689], [8.794, 2.537, 17.012], [5.48, 2.894, 22.772], [1.853, 10.804, 15.113], [8.808, 8.015, 17.181], [1.537, 8.149, 22.413], [1.532, 1.148, 22.408], [6.652, 6.555, 18.208], [4.121, 9.894, 21.302], [7.927, 6.392, 22.834], [9.365, 2.899, 21.3], [10.1, 6.553, 14.457], [10.737, 9.907, 22.794], [4.116, 2.895, 21.296], [2.792, 1.05, 17.86], [4.338, 4.848, 17.214], [7.741, 0.978, 16.734], [8.143, 6.124, 17.028], [1.486, 3.859, 16.888], [6.777, 4.643, 22.402], [0.929, 1.188, 18.908], [9.374, 9.899, 21.314], [3.006, 8.147, 21.018], [5.742, 4.816, 18.726], [7.318, 6.143, 15.142], [9.568, 6.314, 19.15], [4.633, 0.488, 14.26], [6.842, 9.387, 18.524], [7.334, 4.071, 17.509], [1.233, 1.542, 12.383], [9.498, 9.829, 15.16], [4.673, 3.041, 19.116], [3.456, 2.524, 15.745], [4.643, 4.621, 14.62]]}, "run_times": ["melt and quench of 2 cells with the learned potential PET-MAD, 64 runs (152 atoms): 1,861 to 4,522 s each on 4 vCPUs (AMD EPYC, Intel Xeon).", "r²SCAN relaxation, 128 runs (152 atoms): 225 to 1,373 s each on 16 vCPUs (AMD EPYC, Intel Xeon).", "HSE06 single point, 4 runs (152 atoms): 377 to 443 s each on 16 vCPUs (AMD EPYC)."]}